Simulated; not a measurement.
{"formula": "NaReCl6", "space_group": "C2/m", "property": "phonon spectrum", "method": {"name": "harmonic phonons by finite displacements in r²SCAN+rVV10", "program": "Our DFT code for the forces and phonopy 4.13 for the interpolation, with our own scripts for the force constants and sums", "known_error": "In our tests of r²SCAN, 11 of 136 crystals with a measured structure had an imaginary mode, and in 7 crystals whose lowest mode was at 20i to 73i cm⁻¹, VASP's lay within 9 cm⁻¹ of it."}, "notes": ["The force constants are from frozen waves at 8 distinct wavevectors, on a superlattice that is at least 12 Å across. The softest waves were calculated again with more k-points.", "Its magnetic state has less symmetry than its space group, as has any distortion that comes with it, which can split modes, and where it makes two kinds of one named point, the softer is listed.", "The band gap in r²SCAN+rVV10 is too small for Born charges, so the LO–TO splitting is left out near Γ, and the top of each band of modes may be too low. So may the highest frequency, and any gap between the bands may be too wide or not be real.", "The zone's boundary is listed only where a wave doubles the cell.", "The dispersion's lines are in the reciprocal axes of the conventional cell, and run from Γ up to the wave that doubles the primitive cell. A point with * is interpolated, which is least sure for the lowest branches, and can make a real mode imaginary. The moments make some equivalent directions unlike. Each line is only one of those, and its indices don't say which. Without the LO–TO splitting, its longitudinal modes may be too low at ζ = 0, and any interpolated point is less sure.", "A negative frequency is an imaginary one.", "Wavevectors q are in the reciprocal axes of the conventional cell. After ≡ comes the shortest equivalent one.", "The values leave out spin–orbit coupling.", "The remaining notes are on the crystal's structure and ground state.", "Without a U, the gap in r²SCAN+rVV10 of a compound with moments on an open d shell can be several times too narrow.", "The magnetic orders were compared without spin–orbit coupling, which is strong on Re, and can change which is lowest.", "r²SCAN+rVV10 can choose the wrong magnetic order, or give one to a crystal that really has none."], "caution": "Some of these results are doubtful; see the notes after them.", "values": {"has_imaginary_modes": true, "most_imaginary_frequency_cm-1": -35, "most_imaginary_at": "q = (1, 0, 1/2) ≡ (0, 1, 1/2)", "highest_frequency_cm-1": 380, "optical_frequencies_at_gamma_cm-1": [40, 62, 90, 106, 106, 113, 120, 144, 167, 169, 173, 192, 196, 206, 226, 280, 304, 304, 322, 332, 380], "frequencies_at_zone_boundary_cm-1": {"q = (1, 0, 1/2) ≡ (0, 1, 1/2)": [-35, 46, 52, 54, 55, 62, 118, 120, 124, 132, 140, 169, 170, 174, 180, 191, 192, 238, 300, 307, 317, 330, 336, 339], "q = (1/2, 1/2, 0)": [-20, 23, 40, 44, 58, 59, 119, 120, 132, 141, 142, 164, 165, 175, 183, 189, 191, 237, 288, 303, 306, 326, 352, 357], "q = (1/2, 1/2, 1/2)": [15, 34, 34, 45, 45, 93, 107, 117, 118, 124, 136, 167, 171, 175, 187, 196, 210, 227, 289, 317, 318, 330, 337, 348], "q = (0, 0, 1/2)": [25, 34, 36, 45, 53, 53, 118, 119, 129, 136, 141, 163, 172, 175, 182, 188, 193, 238, 285, 308, 310, 320, 358, 360], "q = (1, 0, 0) ≡ (0, 1, 0)": [25, 35, 38, 49, 56, 85, 103, 109, 117, 123, 141, 166, 170, 175, 189, 196, 207, 227, 272, 305, 314, 335, 350, 353]}, "dispersion_cm-1": {"(ζ, 0, 0)": {"ζ = 0": [0, 0, 0, 40, 62, 90, 106, 106, 113, 120, 144, 167, 169, 173, 192, 196, 206, 226, 280, 304, 304, 322, 332, 380], "ζ = 1/4*": [-5, 16, 31, 35, 61, 65, 115, 117, 120, 128, 151, 163, 166, 172, 185, 190, 203, 232, 282, 302, 308, 324, 333, 375], "ζ = 1/2*": [-24, -8, 43, 51, 55, 59, 119, 121, 132, 140, 143, 163, 165, 174, 182, 186, 194, 238, 281, 304, 313, 328, 341, 363], "ζ = 3/4*": [16, 40, 42, 44, 56, 61, 116, 122, 122, 127, 146, 162, 168, 171, 186, 191, 204, 233, 275, 305, 314, 337, 348, 351], "ζ = 1": [25, 35, 38, 49, 56, 85, 103, 109, 117, 123, 141, 166, 170, 175, 189, 196, 207, 227, 272, 305, 314, 335, 350, 353]}, "(0, ζ, 0)": {"ζ = 0": [0, 0, 0, 40, 62, 90, 106, 106, 113, 120, 144, 167, 169, 173, 192, 196, 206, 226, 280, 304, 304, 322, 332, 380], "ζ = 1/4*": [8, 10, 20, 41, 62, 90, 104, 108, 113, 120, 143, 168, 168, 173, 192, 196, 206, 226, 278, 303, 307, 325, 331, 378], "ζ = 1/2*": [16, 21, 34, 46, 58, 88, 103, 109, 115, 121, 142, 167, 170, 173, 191, 196, 207, 227, 275, 304, 313, 329, 333, 372], "ζ = 3/4*": [23, 30, 38, 51, 54, 86, 103, 109, 117, 122, 141, 166, 170, 175, 190, 196, 207, 227, 273, 305, 315, 332, 341, 363], "ζ = 1": [25, 35, 38, 49, 56, 85, 103, 109, 117, 123, 141, 166, 170, 175, 189, 196, 207, 227, 272, 305, 314, 335, 350, 353]}, "(0, 0, ζ)": {"ζ = 0": [0, 0, 0, 40, 62, 90, 106, 106, 113, 120, 144, 167, 169, 173, 192, 196, 206, 226, 280, 304, 304, 322, 332, 380], "ζ = 1/8*": [8, 13, 20, 42, 61, 77, 107, 113, 118, 120, 145, 166, 168, 173, 191, 192, 206, 228, 281, 304, 305, 322, 334, 378], "ζ = 1/4*": [15, 25, 37, 44, 57, 59, 112, 116, 120, 130, 152, 161, 166, 173, 185, 193, 203, 232, 282, 305, 307, 322, 340, 374], "ζ = 3/8*": [21, 33, 43, 46, 48, 55, 117, 119, 121, 135, 150, 164, 166, 173, 183, 193, 195, 236, 284, 307, 309, 321, 349, 368], "ζ = 1/2": [25, 34, 36, 45, 53, 53, 118, 119, 129, 136, 141, 163, 172, 175, 182, 188, 193, 238, 285, 308, 310, 320, 358, 360]}}, "density_of_states": {"bin_width_cm-1": 20, "percent_of_modes": [3, 8, 11, 2, 1, 9, 9, 4, 12, 10, 3, 4, 0, 1, 3, 8, 6, 4, 2], "percent_imaginary": 1.2}, "mean_frequency_cm-1": null, "zero_point_energy_meV_per_atom": null, "vibrational_entropy_J_per_K_mol_atoms": null, "isochoric_heat_capacity_J_per_K_mol_atoms": null}, "structure": {"cell": {"a": 6.546, "b": 10.33, "c": 6.16, "beta": 106.88}, "sites": [["Na", "2a", 0, 0, 0], ["Re", "2d", 0, 0.5, 0.5], ["Cl", "4i", 0.2645, 0, 0.7122], ["Cl", "8j", 0.1989, 0.3391, 0.7326]], "relaxed_in": "r²SCAN+rVV10", "starting_structure": "a calculated one from the Alexandria database"}, "ground_state": {"method": "r²SCAN+rVV10", "program": "our DFT code", "energy_above_hull_meV_per_atom": 34, "magnetic_order": "antiferromagnetic", "kind_of_order_is_decided_in_this_method": false}, "notes_on_the_results": {"notes": ["With so small a gap the electrons are smeared by 0.15 eV, as a metal's are, which can put some of them across it.", "There are imaginary modes at 3 of the 8 wavevectors that were calculated. The lowest calculated mode is 35i cm⁻¹ at q = (1, 0, 1/2) ≡ (0, 1, 1/2). It has 72% of its kinetic energy on Cl and 28% on Na. Na moves furthest. So the crystal would distort at 0 K, unless zero-point motion prevents it. Heat can make such a structure stable, which harmonic phonons can't show.", "The sums over the modes don't count as values, since they need every mode to be real. With every imaginary mode, which is 1.2% of all, taken as a real one of the same size, the sums over the zone give a mean frequency of 172 cm⁻¹, a zero-point energy of 32.0 meV per atom, and at 298 K an entropy of 37.3 and a heat capacity of 23.2 J/(K·mol of atoms). The lowest gap in the spectrum runs from 94 to 103 cm⁻¹.", "The forces are those of its calculated antiferromagnetic order at 0 K.", "The remaining notes are on the crystal's structure and ground state.", "The magnetic order is undecided, since the lowest states are too close to rank with confidence.", "In its magnetic order, a distortion strains the crystal by up to 1.1% and shifts atoms by up to 0.03 Å, which is averaged out in the structure that is given."]}, "run_times": {"this_property": ["Our DFT code, r²SCAN+rVV10 single point, 161 runs (spin-polarised): from 47 s (16 atoms, 256 k-points) to 17 min (16 atoms, 600 k-points) on 16 vCPUs, summing to 8.9 h.", "phonopy, phonon spectrum and thermal properties from given force constants (8 atoms): 2 s on 4 vCPUs (Intel Xeon).", "phonopy, phonon density of states from given force constants (8 atoms): 1 s on 4 vCPUs (Intel Xeon).", "phonopy, phonon dispersion from given force constants (8 atoms): 1 s on 4 vCPUs (Intel Xeon).", "Together these used 143 vCPU-hours."]}}